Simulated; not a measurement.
{"formula": "Cs2NaScP2", "space_group": "Ibam", "property": "refractive index and optical absorption", "method": {"name": "r²SCAN+rVV10 by independent particles, moved to HSE06's gap, without excitons, local fields, phonons or spin–orbit coupling", "program": "dft", "known_error": "In our tests on 54 crystals with direct gaps over 1.2 eV, it missed the refractive index measured below the gap by 3% on average, while Abbe numbers were about a quarter too high, and absorption near the edge was often only half the measured."}, "notes": ["The onsets share the error of HSE06's gap. In our tests on 150 semiconductors to which it gave 1 to 4 eV, HSE06 missed the measured gap by 0.3 eV on average, and was up to about 1 eV too narrow in ionic ones.", "Coordinates of k are in the reciprocal axes of the conventional cell.", "The remaining notes are on the crystal's structure and ground state.", "The gap in r²SCAN+rVV10 is typically 20 to 30% too narrow, by our tests."], "structure": {"cell": {"a": 6.864, "b": 15.968, "c": 6.73}, "sites": [["Cs", "8j", 0.2123, 0.182, 0], ["Na", "4a", 0, 0, 0.25], ["Sc", "4b", 0.5, 0, 0.25], ["P", "8j", 0.2094, 0.4147, 0]], "relaxed_in": "r²SCAN+rVV10", "starting_structure": "a guess, made by putting other elements into another crystal's structure, and relaxing or resizing it with learned potentials"}, "values": {"refractive_index_at_long_wavelengths": 2.41, "electronic_permittivity": 5.82, "refractive_index_at_589_nm": 2.75, "refractive_index_at_589_nm_by_polarisation": {"along a": 2.6, "along b": 2.65, "along c": 3.0}, "birefringence_at_long_wavelengths": 0.17, "birefringence_at_589_nm": 0.399, "abbe_number": null, "onset_of_direct_absorption_at_1_per_μm_eV": 2.34, "onset_above_band_gap_eV": 0.42, "onset_of_direct_absorption_at_10_per_μm_eV": 2.62, "direct_absorption_at_589_nm_per_μm": 0, "efficiency_of_an_ideal_solar_cell_0.5_μm_thick_by_direct_absorption_percent": 12.4}, "ground_state": {"method": "r²SCAN+rVV10", "program": "dft", "energy_above_hull_meV_per_atom": 0, "magnetic_order": "none"}, "notes_on_the_results": {"notes": ["Every transition is moved up by 0.46 eV, which makes the least direct gap 2.32 eV, as in HSE06. The band gap in HSE06 is 1.92 eV, and without phonons nothing is absorbed between the two.", "The transition across r²SCAN+rVV10's least direct gap, at a point near k = (0.5, 0.06, 0), is weak: its Kane energy 2|p|²/m is 0.07 eV, as a mean over polarisations (0.00 along a, 0.21 along b and 0.00 along c). The first transition at that point whose mean Kane energy is 1 eV or more lies 0.32 eV higher.", "Some polarisation reaches 1 per μm at 2.33 eV, and at 2.76 eV all of them do, a spread of 0.43 eV. By axis, it is first reached at 2.76 eV along a, 2.51 eV along b and 2.33 eV along c.", "Up to 9 eV, the mean ε₂, smoothed by 0.1 eV, has peaks of 6.4 at 3.3 eV and 9.9 at 4.5 eV.", "The mean index rises by 0.4044 from 656 to 486 nm, for an Abbe number of 4.3, which doesn't count, since the crystal absorbs at or near those wavelengths.", "Sunlight (AM1.5G) offers 16.4 mA/cm² above the band gap of 1.92 eV, of which a film 500 nm thick on a mirror, with no reflection at its front, absorbs 8.4 by direct transitions. With only the radiative loss of a perfect absorber with that gap, a film's efficiency would be 12.4%. With so indirect a gap a real film also absorbs with a phonon's help, as silicon does, and could be far more efficient."]}, "run_times": {"this_property": ["HSE06 single point with band energies (12 atoms, 48 k-points, bands at 2 k-points): 20 s on 16 vCPUs (Intel Xeon).", "r²SCAN+rVV10 single point with independent-particle optics (12 atoms, 48 k-points, 123 bands, k·p interpolation between the k-points): 56 s on 4 vCPUs (AMD EPYC).", "r²SCAN+rVV10 single point with independent-particle optics (12 atoms, 48 k-points, 1 k-point for the optics, 34 empty bands): 31 s on 4 vCPUs (AMD EPYC).", "Together these used 11 vCPU-minutes."]}}